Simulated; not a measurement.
{"formula": "CaTi4S8", "space_group": "C2/m", "property": "relaxed structure and formation energy", "method": {"name": "r²SCAN", "program": "dft", "known_error": "On compounds other than oxides and halides in our tests, it missed measured formation enthalpies by 0.06 eV per atom and volumes by 1.6% on average. Its competing phases and elements may have used any of our builds. Put on one zero, their energies agreed within 0.13 meV per atom in nine of ten, but about one magnetic run in fifty ended in another state."}, "notes": ["A learned potential took the relaxation's first steps, and DFT finished it. No distortion of lower symmetry was looked for, except any that an order of spins or orbitals brings, so the crystal may be unstable against one.", "The hull is built from a list of measured and predicted phases of these elements, in the same method. Most of those were relaxed by a learned potential and then loosely by DFT, which in a few left the potential's cell as it was.", "In our tests the cohesive energies of 22 transition metals missed by 0.4 eV per atom on average, and a compound carries its elements' errors in proportion.", "The states at the Fermi level are averaged over about 0.1 eV.", "A label such as Ti1 counts that element's sites, in the structure's order.", "The formation energy is relative to fcc Ca, ω-Ti (lower in r²SCAN than its usual form) and orthorhombic S₈.", "The relaxed crystal is itself among the listed phases, one from the Materials Project."], "caution": "Some of these results are doubtful; see the notes after them.", "values": {"formation_energy_eV_per_atom": -1.705, "energy_above_hull_meV_per_atom": 6, "cohesive_energy_eV_per_atom": 5.12, "band_gap_eV": 0.0, "states_at_fermi_level_per_eV_per_atom": 0.48, "unenhanced_sommerfeld_coefficient_mJ_per_K2_per_mol_of_atoms": 1.13, "density_g_per_cm3": 2.9, "volume_Å3_per_atom": 21.52, "magnetic_order": "ferrimagnetic", "kind_of_order_is_decided_in_this_method": false, "net_moment_μB_per_formula_unit": 0.08, "dimensions_of_bonding": 3, "is_polar": false, "nearest_neighbours_Å": {"Ti–S": 2.4, "Ca–S": 2.81}, "neighbours": {"Ca": "6 S (2 at 2.81 and 4 at 2.82 Å)", "Ti1": "6 S (2 at 2.42, 2 at 2.45 and 2 at 2.46 Å) [TiS₆ octahedron]", "Ti2": "6 S at 2.40 to 2.48 Å [TiS₆ octahedron]", "S1": "3 Ti (2 at 2.46 and 1 at 2.48 Å) and 1 Ca at 2.81 Å", "S2": "3 Ti (1 at 2.40 and 2 at 2.42 Å)", "S3": "3 Ti (1 at 2.44, 1 at 2.45 and 1 at 2.47 Å) and 1 Ca at 2.82 Å"}, "shortest_distances_of_other_pairs_Å": {"Ti–Ti": 3.33, "Ca–Ti": 3.49}, "lowest_mixture_of_other_formulas": [{"formula": "CaTi8S16", "space_group": "P-3m1", "share_of_atoms": 0.641, "formation_energy_eV_per_atom": -1.611, "structure_is_from": "the Materials Project"}, {"formula": "Ti2S3", "space_group": "Cc", "share_of_atoms": 0.256, "formation_energy_eV_per_atom": -1.641, "structure_is_by_analogy": true}, {"formula": "CaS", "space_group": "Fm-3m", "share_of_atoms": 0.103, "formation_energy_eV_per_atom": -2.461, "structure_is_from": "the Materials Project"}], "energy_above_that_mixture_meV_per_atom": 1}, "structure": {"cell": {"a": 11.896, "b": 6.867, "c": 9.013, "beta": 130.55}, "sites": [["Ca", "2a", 0, 0, 0], ["Ti", "4h", 0, 0.2576, 0.5], ["Ti", "4i", 0.2571, 0, 0.509], ["S", "4i", 0.0162, 0, 0.7026], ["S", "4i", 0.4785, 0, 0.2885], ["S", "8j", 0.2302, 0.2487, 0.2898]], "relaxed_in": "r²SCAN", "before_relaxation": {"source": "a calculated one from the Alexandria database", "space_group": "C2/m", "cell": {"a": 11.864, "b": 6.854, "c": 9.064, "beta": 130.22}, "sites": [["Ca", "2a", 0, 0, 0], ["Ti", "4h", 0, 0.2577, 0.5], ["Ti", "4i", 0.2562, 0, 0.5071], ["S", "4i", 0.0171, 0, 0.7033], ["S", "4i", 0.4787, 0, 0.2892], ["S", "8j", 0.2299, 0.2495, 0.2897]]}}, "notes_on_the_results": {"notes": ["Through its 6 S, Ca shares faces with 2 Ti, and corners with 12 Ti. Through its 6 S, Ti1 shares edges with 6 Ti, and corners with 4 Ca. Through its 6 S, Ti2 shares a face with 1 Ca, edges with 6 Ti, and corners with 2 Ca.", "The crystal lies 6 meV per atom above another structure of this formula, one from the Materials Project in space group R-3m. That structure has a formation energy of −1.711 eV per atom and 21.2 Å³ per atom, and is listed with 13 atoms in its primitive cell. On its own mesh of k-points, that structure's gap is zero in r²SCAN (a full calculation may find another magnetic order, and a gap that differs by about 1 eV).", "The magnetic order is undecided, since the lowest states are too close to rank with confidence. DFT often gives a metal weak moments that the real one lacks, so this one's may not be real."]}, "run_times": {"relaxation_and_ground_state": ["The learned potential PET-MAD, first guess at the structure, which DFT may not use (13 atoms): 8 s on 4 vCPUs (AMD EPYC).", "r²SCAN single point, 2 runs (13 atoms): 12 s (108 k-points, light settings) and 17 s (32 k-points, spin-polarised) on 4 vCPUs (AMD EPYC).", "r²SCAN single point, 33 runs: from 10 s (13 atoms, 108 k-points, spin-polarised, light settings) to 61 s (13 atoms, 7×7×7 k-mesh, spin-polarised) on 16 vCPUs (AMD EPYC), summing to 12 min.", "r²SCAN relaxation, 6 runs (5 steps): from 22 s (13 atoms, 360 k-points) to 65 s (26 atoms, 180 k-points, spin-polarised) on 16 vCPUs (AMD EPYC), summing to 4.3 min.", "r²SCAN single point with band energies (13 atoms, 360 k-points, bands at 229 k-points, spin-polarised): 57 s on 16 vCPUs (AMD EPYC).", "Together these used 4.8 vCPU-hours."]}}